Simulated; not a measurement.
{"formula": "MgCd2Se2S", "space_group": "Cmc2_1", "property": "vacancy", "of": {"defect": "Se vacancy", "charge": 0}, "method": {"name": "r²SCAN+rVV10 supercell, relaxed in a fixed cell", "program": "dft", "known_error": "In 25 pure metals the vacancy's energy was 0.3 eV from the measured one on average and up to 1.1 eV off, and five vacancies other than O's in compounds with a gap were 0.2 to 1.1 eV too low; no alloy or metallic compound was checked, and of magnetic compounds only two oxides, whose O vacancies were 0.3 and 0.9 eV too high."}, "notes": ["It is in a supercell of 72 atoms that repeats every 12.7 Å.", "In the compound the chemical potential of Se is at most its element's, and wherever it is lower, the vacancy costs less by as much.", "Only the neutral defect was calculated, though in a crystal with a gap a charged one may cost less.", "The remaining notes are on the crystal's structure and ground state.", "The gap in r²SCAN+rVV10 is typically 20 to 30% too narrow, by our tests."], "values": {"formation_energy_with_its_atom_put_in_its_element_eV": 3.15, "the_same_with_no_atom_moved_eV": 4.11, "element_as": "trigonal Se (space group P3_121)", "change_of_net_moment_muB": 0.0}, "structure": {"cell": {"a": 12.679, "b": 7.286, "c": 6.844}, "sites": [["Mg", "4a", 0, 0.153, 0], ["Cd", "8b", 0.1608, 0.3266, 0.4818], ["Se", "8b", 0.1607, 0.327, 0.869], ["S", "4a", 0, 0.1538, 0.3571]], "relaxed_in": "r²SCAN+rVV10", "starting_structure": "a calculated one from the Alexandria database"}, "ground_state": {"method": "r²SCAN+rVV10", "program": "dft", "energy_above_hull_meV_per_atom": 42, "magnetic_order": "none"}, "notes_on_the_results": {"notes": ["Relaxing moves the nearest atoms: 1 Mg by 0.45 Å outwards; 3 Cd by 0.64 Å inwards on average. The distances that shorten by 0.4 Å or more, to under 3.6 Å, are 3 Cd–Cd from 4.26 to 3.11 Å.", "The crystal's gap in r²SCAN+rVV10 is 1.96 eV, and the vacancy leaves no level deep in it, and no free electrons or holes. Its filled levels lie in the valence band or near it, so any electrons that it frees lie that low, which doesn't rule out a deep donor.", "A learned potential (PET-OMat) gave DFT its first guess, and found no other low minimum by pushing the atoms around this vacancy. From the undistorted crystal, DFT reached the same energy."]}, "run_times": {"this_property": ["The learned potential PET-OMat, relaxations of a supercell with a vacancy (71 atoms, 1 defect position): 44 s on 16 vCPUs (AMD EPYC).", "r²SCAN+rVV10 relaxation in a fixed cell, 3 runs (4 k-points): from 59 s (71 atoms, 5 steps) to 93 s (72 atoms, 5 steps) on 16 vCPUs (Intel Xeon), summing to 3.9 min.", "r²SCAN+rVV10 single point, 6 runs (71 atoms): from 33 s (4 k-points) to 2.8 min (16 k-points) on 16 vCPUs (Intel Xeon), summing to 8.2 min.", "r²SCAN+rVV10 single point, 2 runs (12 atoms): 6 s (24 k-points) and 16 s (96 k-points) on 4 vCPUs (AMD EPYC 9R45).", "Together these used 3.4 vCPU-hours.", "Its runs, timed or not, include those on the perfect crystal, but not any shared ones behind its element's energy."]}}